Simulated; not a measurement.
{"material": "amorphous La₀.₆Zr₀.₄O₁.₇ on Si", "family": "amorphous insulators on silicon, germanium and other cubic channels", "design": {"channel": "Si", "host": "La", "guest": "Zr", "share": 0.4, "nitrogen": 0}, "what": "one cell of amorphous La₀.₆Zr₀.₄O₁.₇", "formula": "La22Zr15O63", "method": "Quenched from the melt with the learned potential PET-MAD, which also gave the vibrations, and relaxed with its cell in r²SCAN (our DFT code). The gap with vibrations is from one snapshot, so its difference from the gap at rest is noisy. A gap is at Γ. It passes over one filled level for every 20 anions, and up to as many empty ones that are spread over fewer than ten atoms. The optical permittivity is from r²SCAN in VASP.", "check_against_measurements": {"summary": "This method failed its check, against internal photoemission from one group on 12 channels and photoemission from seven groups on silicon. Between channels, a change in the insulator's conduction edge over the channel's valence edge was 0.68 eV off (root mean square), where 0.5 was allowed and predicting no change gives 0.70. A change of insulator was 0.69 eV off for electrons, against 0.64, and 0.87 for holes, against 0.92. Without silica, both were about twice as far off as predicting no change. Against internal photoemission, the conduction edges of insulators other than silica lay 0.5 eV too low on silicon, on average, and 0.5 eV too high on germanium. Barriers for holes were 0.7 eV too high on average, and Al₂O₃'s and HfO₂'s on silicon 0.9 to 2.3 eV too high. Nine of the alloy channels weren't compared, SiGe among them. The channel's gap, which the barrier for electrons subtracts, is unchecked, as are the density, the permittivity and the bonds.", "properties": {}}, "caveats": ["By our own rule, a cell is partly crystallised if its cations' strongest Bragg peak is over half a perfect crystal's. Glassy ones have 0.15 to 0.4 of it, and some lie between.", "The hybrid's gaps of these glasses can miss those of real films by about 2 eV either way. Silica's is 9.9 eV against a measured 8.9 (Afanas'ev and Stesmans, 2000)."], "quench_ps": 13.8, "partly_crystallised": false, "density_g_cm3": 5.783, "optical_permittivity_zz": 4.33, "gap_ev": {"r2scan": 4.089, "hse06": 5.101, "dielectric_dependent_pbe0": 5.681, "dielectric_dependent_pbe0_with_vibrations": 5.425}, "cations": {"La": {"anions_around": 6.818, "median_bond_angstrom": 2.498}, "Zr": {"anions_around": 6.067, "median_bond_angstrom": 2.113}}, "largest_force_left_ev_angstrom": 0.058, "structure_from_learned_potential": {"lattice_angstrom": [[11.581, 0.0, 0.0], [0.0, 11.581, 0.0], [0.0, 0.0, 11.581]], "sites_fractional": [["O", 0.6002, 0.3579, 0.1556], ["La", 0.1985, 0.7325, 0.8597], ["La", 0.3481, 0.7791, 0.1985], ["O", 0.1713, 0.11, 0.72], ["La", 0.074, 0.9724, 0.0556], ["O", 0.1611, 0.3732, 0.6608], ["O", 0.7109, 0.8759, 0.9842], ["La", 0.3762, 0.0242, 0.399], ["O", 0.0059, 0.0766, 0.8742], ["Zr", 0.3306, 0.711, 0.4955], ["La", 0.3548, 0.448, 0.1857], ["O", 0.996, 0.1053, 0.2515], ["O", 0.464, 0.6593, 0.4017], ["O", 0.1282, 0.3725, 0.2244], ["O", 0.479, 0.8538, 0.818], ["La", 0.0734, 0.6541, 0.1205], ["O", 0.4432, 0.62, 0.1174], ["O", 0.7247, 0.1644, 0.2049], ["La", 0.3401, 0.9901, 0.7235], ["O", 0.978, 0.5196, 0.5665], ["O", 0.6526, 0.7866, 0.5574], ["La", 0.634, 0.0195, 0.8642], ["O", 0.0299, 0.8397, 0.8958], ["O", 0.5126, 0.1113, 0.2846], ["O", 0.7481, 0.8901, 0.3589], ["O", 0.1997, 0.7917, 0.06], ["O", 0.8053, 0.1449, 0.4356], ["O", 0.1884, 0.1295, 0.4022], ["O", 0.5914, 0.2734, 0.4948], ["Zr", 0.7011, 0.2561, 0.0442], ["Zr", 0.8797, 0.2141, 0.8185], ["Zr", 0.5488, 0.1848, 0.6393], ["O", 0.0636, 0.5537, 0.9417], ["O", 0.9808, 0.3116, 0.414], ["O", 0.5771, 0.1236, 0.0296], ["O", 0.6796, 0.7404, 0.2088], ["Zr", 0.0246, 0.48, 0.7465], ["O", 0.7832, 0.129, 0.9372], ["La", 0.8, 0.3263, 0.5474], ["O", 0.7374, 0.3644, 0.3513], ["O", 0.8757, 0.867, 0.7104], ["O", 0.4012, 0.1089, 0.5708], ["O", 0.7453, 0.5983, 0.0058], ["Zr", 0.589, 0.2671, 0.3088], ["La", 0.0758, 0.497, 0.3933], ["O", 0.9292, 0.5909, 0.2493], ["Zr", 0.027, 0.9602, 0.7345], ["La", 0.532, 0.4773, 0.5093], ["La", 0.087, 0.1977, 0.561], ["O", 0.2275, 0.0123, 0.2014], ["Zr", 0.8718, 0.2222, 0.2948], ["Zr", 0.1645, 0.179, 0.883], ["O", 0.9115, 0.1281, 0.6698], ["La", 0.7946, 0.9806, 0.5472], ["O", 0.1759, 0.8661, 0.7169], ["O", 0.4675, 0.1545, 0.7997], ["Zr", 0.1652, 0.1972, 0.2365], ["Zr", 0.4367, 0.3304, 0.8509], ["O", 0.5835, 0.36, 0.9283], ["O", 0.2596, 0.5495, 0.503], ["O", 0.6533, 0.6857, 0.7943], ["O", 0.8224, 0.3462, 0.9398], ["Zr", 0.6113, 0.7647, 0.3828], ["La", 0.8478, 0.7525, 0.8943], ["O", 0.1634, 0.5967, 0.722], ["O", 0.3092, 0.2619, 0.9451], ["La", 0.5745, 0.7232, 0.0017], ["O", 0.9454, 0.7747, 0.437], ["La", 0.721, 0.4754, 0.8205], ["La", 0.6415, 0.9727, 0.1833], ["O", 0.2507, 0.8259, 0.3922], ["La", 0.3811, 0.0908, 0.0695], ["La", 0.7329, 0.5134, 0.2024], ["La", 0.8359, 0.6626, 0.5841], ["O", 0.6986, 0.244, 0.7236], ["O", 0.4992, 0.88, 0.3208], ["O", 0.6238, 0.026, 0.6513], ["O", 0.3478, 0.4822, 0.8416], ["La", 0.0768, 0.9353, 0.3697], ["O", 0.6999, 0.5001, 0.6099], ["O", 0.7386, 0.6345, 0.3933], ["Zr", 0.5362, 0.7572, 0.6868], ["O", 0.0314, 0.9891, 0.5503], ["O", 0.8529, 0.3399, 0.1573], ["O", 0.3256, 0.2404, 0.1963], ["O", 0.2159, 0.6004, 0.2424], ["La", 0.0087, 0.3764, 0.0443], ["O", 0.8894, 0.3695, 0.7206], ["O", 0.2422, 0.0242, 0.9306], ["O", 0.428, 0.6229, 0.6425], ["O", 0.8926, 0.5972, 0.7722], ["Zr", 0.8545, 0.7532, 0.2945], ["O", 0.4416, 0.3608, 0.6701], ["O", 0.4691, 0.3982, 0.3379], ["Zr", 0.2908, 0.4859, 0.6761], ["O", 0.4742, 0.8955, 0.0841], ["O", 0.4055, 0.8447, 0.5817], ["O", 0.9753, 0.8316, 0.1911], ["O", 0.1084, 0.1877, 0.0594], ["O", 0.044, 0.3103, 0.8563]]}, "structure_after_r2scan": {"lattice_angstrom": [[11.572, 0.228, -0.42], [0.228, 11.29, 0.151], [-0.42, 0.151, 11.96]], "sites_fractional": [["O", 0.5937, 0.3456, 0.1575], ["La", 0.1719, 0.7282, 0.8791], ["La", 0.3739, 0.7736, 0.19], ["O", 0.1629, 0.1279, 0.7336], ["La", 0.0745, 0.9814, 0.0529], ["O", 0.1716, 0.3816, 0.6479], ["O", 0.7133, 0.8591, 0.9747], ["La", 0.3826, 0.0249, 0.397], ["O", 0.0031, 0.0978, 0.8694], ["Zr", 0.3329, 0.7169, 0.4789], ["La", 0.3936, 0.439, 0.1667], ["O", 0.9978, 0.1083, 0.2477], ["O", 0.4724, 0.6615, 0.4026], ["O", 0.0868, 0.3722, 0.2339], ["O", 0.4736, 0.8493, 0.812], ["La", 0.0973, 0.6635, 0.1653], ["O", 0.4977, 0.6129, 0.1242], ["O", 0.7327, 0.1558, 0.2046], ["La", 0.3252, 0.9895, 0.7285], ["O", 0.9539, 0.4914, 0.5653], ["O", 0.6488, 0.7884, 0.5525], ["La", 0.6174, 0.0187, 0.8733], ["O", 0.0128, 0.8609, 0.8888], ["O", 0.5185, 0.1086, 0.2845], ["O", 0.7686, 0.8761, 0.3822], ["O", 0.2011, 0.7949, 0.0647], ["O", 0.7903, 0.1452, 0.4187], ["O", 0.1972, 0.1216, 0.3853], ["O", 0.5942, 0.2525, 0.502], ["Zr", 0.7022, 0.2529, 0.0475], ["Zr", 0.8505, 0.1938, 0.8204], ["Zr", 0.5244, 0.185, 0.6408], ["O", 0.0366, 0.6124, 0.9902], ["O", 0.983, 0.2953, 0.432], ["O", 0.5735, 0.124, 0.0317], ["O", 0.6951, 0.7487, 0.2145], ["Zr", 0.0263, 0.4617, 0.7306], ["O", 0.7773, 0.1137, 0.9517], ["La", 0.8116, 0.3157, 0.5481], ["O", 0.749, 0.3664, 0.3499], ["O", 0.8875, 0.8579, 0.6756], ["O", 0.3671, 0.1256, 0.5701], ["O", 0.7456, 0.5851, 0.9976], ["Zr", 0.6098, 0.2533, 0.3176], ["La", 0.0502, 0.4979, 0.4075], ["O", 0.9199, 0.5842, 0.2369], ["Zr", 0.0171, 0.9697, 0.7287], ["La", 0.5303, 0.4715, 0.5086], ["La", 0.1432, 0.1977, 0.5519], ["O", 0.2314, 0.0208, 0.1891], ["Zr", 0.8773, 0.2299, 0.2953], ["Zr", 0.1591, 0.1993, 0.8901], ["O", 0.8804, 0.1029, 0.6739], ["La", 0.7626, 0.9904, 0.5518], ["O", 0.1707, 0.87, 0.7364], ["O", 0.4525, 0.1545, 0.7977], ["Zr", 0.1595, 0.2046, 0.2259], ["Zr", 0.4359, 0.3318, 0.8514], ["O", 0.5859, 0.3621, 0.9278], ["O", 0.2418, 0.5712, 0.5048], ["O", 0.6554, 0.6857, 0.7799], ["O", 0.8226, 0.3324, 0.9349], ["Zr", 0.6237, 0.7586, 0.384], ["La", 0.8574, 0.7327, 0.9037], ["O", 0.1509, 0.5928, 0.7332], ["O", 0.3175, 0.2725, 0.9502], ["La", 0.573, 0.7197, 0.9782], ["O", 0.9778, 0.7122, 0.4322], ["La", 0.7178, 0.4706, 0.8102], ["La", 0.6478, 0.9663, 0.1805], ["O", 0.2525, 0.8315, 0.3658], ["La", 0.379, 0.0972, 0.0774], ["La", 0.7126, 0.5187, 0.1986], ["La", 0.8384, 0.6663, 0.5858], ["O", 0.6815, 0.222, 0.7379], ["O", 0.5089, 0.8797, 0.3114], ["O", 0.5872, 0.0092, 0.6566], ["O", 0.3603, 0.4978, 0.8354], ["La", 0.0723, 0.9454, 0.374], ["O", 0.7003, 0.4878, 0.6089], ["O", 0.7438, 0.6233, 0.3963], ["Zr", 0.5336, 0.7723, 0.6764], ["O", 0.0555, 0.0061, 0.5528], ["O", 0.8375, 0.3395, 0.1511], ["O", 0.3172, 0.2507, 0.1985], ["O", 0.2742, 0.5921, 0.225], ["La", 0.9844, 0.4057, 0.0441], ["O", 0.8944, 0.3421, 0.7301], ["O", 0.2393, 0.0379, 0.9413], ["O", 0.4295, 0.6312, 0.6324], ["O", 0.8982, 0.5831, 0.7715], ["Zr", 0.8647, 0.7434, 0.2986], ["O", 0.44, 0.3644, 0.67], ["O", 0.4912, 0.3929, 0.3373], ["Zr", 0.2898, 0.5081, 0.6748], ["O", 0.4839, 0.8916, 0.0717], ["O", 0.3907, 0.8581, 0.5681], ["O", 0.9763, 0.8385, 0.2098], ["O", 0.0999, 0.2045, 0.0552], ["O", 0.0795, 0.3666, 0.8742]]}, "run_times": ["r²SCAN and HSE06 on the channel's crystal in our DFT code (8 atoms): 26 s on 16 vCPUs (Intel Xeon).", "melt, quench and vibrations of the glass with PET-MAD, 6 runs (100 atoms): 2,197 to 2,716 s each on 4 vCPUs (AMD EPYC).", "r²SCAN relaxation of the glass in our DFT code, 6 runs (100 atoms): 167 to 1,066 s each on 16 vCPUs (AMD EPYC, Intel Xeon).", "levels of the glass in our DFT code, once with HSE06 and twice with dielectric-dependent PBE0, 6 runs (100 atoms): 274 to 711 s each on 16 vCPUs (AMD EPYC, Intel Xeon).", "melt and quench of the insulator on the channel with PET-MAD, 10 runs (212 atoms): 546 to 983 s each on 16 vCPUs (AMD EPYC, Intel Xeon).", "r²SCAN relaxation of the stack in our DFT code, 10 runs (212 atoms): 111 to 246 s each on 16 vCPUs (AMD EPYC, Intel Xeon)."]}